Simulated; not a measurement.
{"formula": "LiOsF6", "space_group": "R-3", "property": "orbital make-up of the electronic states", "method": {"name": "r²SCAN, with Löwdin's projections of the states", "program": "our DFT code", "known_error": "In our tests on 61 crystals, our DFT code and VASP agreed within 0.05 eV on a centre and 1 point on a share nine times in ten, but another choice of orbitals often changes a share by 10 to 60% of itself, and typically moves a centre by 0.1 eV, or by 0.3 for an early metal's d and 0.7 for a metal's p."}, "notes": ["Our DFT code projects the states on free atoms' orbitals, made orthogonal by Löwdin's method, and our own script averages over energy, so counts and shares are approximate.", "A shell's centre is the mean energy of the middle 80% of its filled states, over all its element's atoms, and its marks are the means around their 10% and 90% points. Its count includes its share of the bonds, so a formally empty shell has one too.", "What a shell has below the lowest energy that is counted, as in the 2s bands of N, O and F, is left out, so its count can be short.", "Energies are from the valence-band top, and states are counted down to −12 eV. A shell may have gaps between its marks, so its centre is a mean and needn't be a level. Weight in a distant band can pull a mark far out, and the centre too.", "The shares of the highest filled and the lowest empty state are means over any states that are degenerate with them. Those within 0.3 eV can differ, since a flatter band nearby can outweigh that state.", "The rest of the states lies in shells that aren't named, such as most elements' outer s, or in no orbital, as between the atoms. Most metals' empty p shells aren't projected on, so their neighbours' counts and shares take in part of that weight.", "These states are calculated without spin–orbit coupling, which would split Os 5d.", "The remaining notes are on the crystal's structure and ground state.", "With spin–orbit coupling a gap in r²SCAN is usually too narrow, so it needn't be nearer the real one than the gap without.", "The magnetic orders were compared without spin–orbit coupling, which is strong on Os, and can change which is lowest.", "r²SCAN can choose the wrong magnetic order, or give one to a crystal that really has none."], "caution": "The crystal's structure or ground state is in some doubt; see the notes after the results.", "values": {"filled_shells": {"Os 5d": {"electrons_per_atom": 4.9, "centre_eV": -4.39, "lower_mark_eV": -7.1, "upper_mark_eV": -0.1}, "F 2p": {"electrons_per_atom": 5.5, "centre_eV": -4.05, "lower_mark_eV": -6.5, "upper_mark_eV": -2.5}}, "shares_within_0.3_eV_of_the_valence_band_top_percent": {"Os 5d": 53, "F 2p": 45, "the rest": 2}, "shares_within_0.3_eV_of_the_conduction_band_bottom_percent": {"Os 5d": 70, "F 2p": 28, "the rest": 2}, "shares_of_the_highest_filled_state_percent": {"Os 5d": 51, "F 2p": 48, "the rest": 1}, "shares_of_the_lowest_empty_state_percent": {"Os 5d": 71, "F 2p": 27, "the rest": 2}}, "structure": {"cell": {"a": 5.052, "c": 13.583}, "sites": [["Li", "3a", 0, 0, 0], ["Os", "3b", 0, 0, 0.5], ["F", "18f", 0.0117, 0.3822, 0.2471]], "relaxed_in": "r²SCAN", "starting_structure": "a calculated one from the Materials Project"}, "ground_state": {"method": "r²SCAN", "program": "our DFT code", "energy_above_hull_meV_per_atom": 0, "magnetic_order": "antiferromagnetic"}, "notes_on_the_results": {"notes": ["The remaining notes are on the crystal's structure and ground state.", "Without a U, the gap in r²SCAN of a compound with moments on an open d shell can be several times too narrow."]}, "run_times": {"this_property": ["Our DFT code, r²SCAN single point with density of states (16 atoms, 100 k-points, 968-point k-mesh for the density of states, spin-polarised): 65 s on 16 vCPUs (AMD EPYC)."]}}